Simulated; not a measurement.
{"formula": "C12H10MnN2O6", "space_group": "C2/c", "property": "electric field gradients and quadrupole couplings", "method": {"name": "r²SCAN+rVV10", "program": "dft", "known_error": "In our tests on 74 crystals, none a known magnet or with a U, 83 quadrupole couplings lay typically 10% from the measured ones, but small ones can be far off, and in four salts with nearly degenerate d orbitals Fe's Mössbauer splittings were mostly 1.6 to 3 times too large."}, "notes": ["The gradients are for atoms at rest. Vzz is the tensor's principal value of largest size. A coupling is the size of eQVzz/h, for the isotope's tabulated quadrupole moment Q (Stone, IAEA, INDC(NDS)-0833, 2021). A site's number counts its element's sites in the structure's order.", "The gradients are those of the magnetic state, whose order, uneven filling of the orbitals or slight distortion can give a site a gradient or an asymmetry that the structure's symmetry forbids. Where it makes a site's atoms differ, the largest is given. An NQR line leaves out the hyperfine field of that order, which would split it.", "Our tests had no ²H, and no ¹⁴N in a molecule. Where water or a CH₃, NH₃ or NH₄ group turns, a measured coupling is an average, and can be far smaller.", "The remaining notes are on the crystal's structure and ground state.", "Without a U, the gap in r²SCAN+rVV10 of a compound with moments on an open d shell can be several times too narrow.", "r²SCAN+rVV10 can choose the wrong magnetic order, or give one to a crystal that really has none."], "values": {"sites": {"N": {"Vzz_1e21_V_per_m2": -7.72, "asymmetry": 0.1, "isotope": "14N", "quadrupole_coupling_size_MHz": 3.82, "highest_NQR_line_MHz": 2.96}, "H1": {"Vzz_1e21_V_per_m2": 2.79, "asymmetry": 0.03, "isotope": "2H", "quadrupole_coupling_size_MHz": 0.193, "highest_NQR_line_MHz": 0.146}, "H2": {"Vzz_1e21_V_per_m2": 2.78, "asymmetry": 0.08, "isotope": "2H", "quadrupole_coupling_size_MHz": 0.192, "highest_NQR_line_MHz": 0.148}, "H3": {"Vzz_1e21_V_per_m2": 3.23, "asymmetry": 0.13, "isotope": "2H", "quadrupole_coupling_size_MHz": 0.223, "highest_NQR_line_MHz": 0.174}, "H4": {"Vzz_1e21_V_per_m2": 2.84, "asymmetry": 0.05, "isotope": "2H", "quadrupole_coupling_size_MHz": 0.196, "highest_NQR_line_MHz": 0.15}, "H5": {"Vzz_1e21_V_per_m2": 3.42, "asymmetry": 0.12, "isotope": "2H", "quadrupole_coupling_size_MHz": 0.236, "highest_NQR_line_MHz": 0.184}, "Mn": {"Vzz_1e21_V_per_m2": 3.54, "asymmetry": 0.5, "Vzz_axis": "at 48° to its shortest bond (to O)", "isotope": "55Mn", "quadrupole_coupling_size_MHz": 28.3, "highest_NQR_line_MHz": 8.11}, "C1": {"Vzz_1e21_V_per_m2": 3.52, "asymmetry": 0.23}, "C2": {"Vzz_1e21_V_per_m2": 2.06, "asymmetry": 0.79}, "C3": {"Vzz_1e21_V_per_m2": 2.53, "asymmetry": 0.32}, "C4": {"Vzz_1e21_V_per_m2": 4.02, "asymmetry": 0.16}, "C5": {"Vzz_1e21_V_per_m2": 3.06, "asymmetry": 0.78}, "C6": {"Vzz_1e21_V_per_m2": 3.14, "asymmetry": 0.04}, "O1": {"Vzz_1e21_V_per_m2": -13.1, "asymmetry": 0.6, "isotope": "17O", "quadrupole_coupling_size_MHz": 8.13, "highest_NQR_line_MHz": 2.3}, "O2": {"Vzz_1e21_V_per_m2": -12.1, "asymmetry": 0.59, "isotope": "17O", "quadrupole_coupling_size_MHz": 7.52, "highest_NQR_line_MHz": 2.13}, "O3": {"Vzz_1e21_V_per_m2": -12.7, "asymmetry": 0.79, "isotope": "17O", "quadrupole_coupling_size_MHz": 7.85, "highest_NQR_line_MHz": 2.15}}}, "structure": {"cell": {"a": 11.337, "b": 7.966, "c": 12.618, "beta": 98.48}, "sites": [["N", "8f", 0.0718, 0.0755, 0.3421], ["H", "8f", 0.1211, 0.3045, 0.0292], ["H", "8f", 0.1601, 0.2188, 0.4637], ["H", "8f", 0.1933, 0.4396, 0.2033], ["H", "8f", 0.2127, 0.028, 0.0865], ["H", "8f", 0.2553, 0.2737, 0.2619], ["Mn", "4e", 0, 0.2964, 0.25], ["C", "8f", 0.0282, 0.3751, 0.6451], ["C", "8f", 0.0292, 0.0756, 0.8066], ["C", "8f", 0.0406, 0.2146, 0.8757], ["C", "8f", 0.1098, 0.1975, 0.9759], ["C", "8f", 0.1327, 0.0919, 0.4403], ["C", "8f", 0.1585, 0.0433, 0.0088], ["O", "8f", 0.0293, 0.4887, 0.3686], ["O", "8f", 0.1392, 0.3621, 0.6712], ["O", "8f", 0.1843, 0.319, 0.2174]], "relaxed_in": "r²SCAN+rVV10", "starting_structure": "a measured one from the Crystallography Open Database"}, "ground_state": {"method": "r²SCAN+rVV10", "program": "dft", "energy_above_hull_meV_per_atom": 186, "magnetic_order": "antiferromagnetic"}, "notes_on_the_results": {"notes": ["By Löwdin's projections, Mn's d orbitals hold 5.21 electrons, and dxy + dx²−y² − (dxz + dyz)/2 − dz² is +0.04, with z along the axis of Vzz. These counts move charge from anions to cations, so they compare only between sites with like neighbours, and to about 0.03 electron. A positive imbalance makes Vzz more positive, but uneven p orbitals, which aren't counted, often outweigh it.", "The remaining notes are on the crystal's structure and ground state.", "Its volume ends 5% smaller than in the measured structure from which it began. The calculation leaves out thermal and zero-point expansion."]}, "run_times": {"this_property": ["r²SCAN+rVV10 single point with electric field gradients (124 atoms, 50 k-points, spin-polarised): 5.7 min on 16 vCPUs (AMD EPYC).", "r²SCAN+rVV10 single point (124 atoms, 50 k-points, spin-polarised): 8.2 min on 16 vCPUs (AMD EPYC).", "Together these used 3.7 vCPU-hours."]}}